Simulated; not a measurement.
{"formula": "ZnMn2F6", "space_group": "P4_2/mnm", "property": "surface energy and band edges", "of": {"face": "(0 0 1)", "terminations": ["ZnF2, with MnF2 at 1.59 Å beneath it as cut", "MnF2, with MnF2 at 1.70 Å beneath it as cut"]}, "method": {"name": "r²SCAN+U (U = 1.7 eV on Mn) on a slab, with HSE06 for the band edges that are marked so", "program": "dft", "known_error": "Magnets with a gap are untested, and on ten faces of other crystals ionisation energies were on average 0.8 eV too low in r²SCAN and 0.4 eV off in HSE06, and up to 1.7 and 1.1 too low. No slab in those tests had a U."}, "notes": ["The slab was started in the crystal's magnetic order, and no other was tried at the face.", "The band edges are the crystal's own, and leave out the face's states in the gap, which either side may hold.", "The moments are sizes, for each element's outermost atoms, however deep those lie. Each is within a sphere whose radius is about 0.4 of its atom's shortest bond, so a change in that bond at the face changes the value by that alone.", "The cut breaks 8.6 Mn–F (2.13 Å) and 8.6 Zn–F (2.05 Å) bonds per nm², for the two new faces together.", "The slab's two sides differ, so its energy and stress are their means, and any pair of numbers is in the order of the terminations.", "With a U, the d or f electrons at a face may have several states, and no other was sought.", "The slab is bare and stoichiometric. A learned potential (PET-OMat) chose its cut and starting positions, from which r²SCAN+U relaxed it, with its middle held. A reconstruction may have been missed.", "The remaining notes are on the crystal's structure and ground state.", "In our tests on five chlorides and bromides, the gap in r²SCAN with a U was up to 1.5 eV too narrow. We have tested no fluoride, whose gap may be several eV too narrow.", "r²SCAN+U can choose the wrong magnetic order, or give one to a crystal that really has none."], "structure": {"cell": {"a": 4.827, "c": 9.751}, "sites": [["Zn", "2a", 0, 0, 0], ["Mn", "4e", 0, 0, 0.3337], ["F", "4f", 0.2968, 0.2968, 0], ["F", "8j", 0.3077, 0.3077, 0.3392]], "relaxed_in": "r²SCAN+U (U = 1.7 eV on Mn)", "starting_structure": "a calculated one from the Alexandria database", "slab": {"atoms": 54, "thickness_A": 29.3, "surface_cell": {"a": 4.83, "b": 4.83, "gamma": 90.0}}}, "values": {"mean_surface_energy_J_per_m2": 0.76, "ionisation_energy_eV": [6.07, 5.69], "electron_affinity_eV": [2.7, 2.33], "ionisation_energy_hse06_eV": [6.76, 6.41], "electron_affinity_hse06_eV": [2.2, 1.85], "empty_surface_states_below_conduction_bottom_eV": 0.33, "mean_tensile_surface_stress_averaged_over_directions_N_per_m": 0.3, "outer_atoms_move_out_from_slab_middle_A": [{"Zn": -0.25, "F": 0.0}, {"Mn": -0.19, "F": -0.06}], "moment_within_spheres_of_topmost_atoms_μB": [{"Mn": 4.21}, {"Mn": 3.99}], "their_moment_within_spheres_in_the_crystal_μB": [{"Mn": 4.26}, {"Mn": 4.26}]}, "ground_state": {"method": "r²SCAN+U", "program": "dft", "energy_above_hull_meV_per_atom": 3, "magnetic_order": "antiferromagnetic"}, "notes_on_the_results": {"notes": ["Another cut of this face gives 0.79 J/m²."]}, "run_times": {"this_property": ["The learned potential PET-OMat, first guess at the structure, which DFT may not use (18 atoms): 9 s on 4 vCPUs (AMD EPYC).", "The learned potential PET-OMat, screening and relaxations of candidate slabs, 4 runs: from 37 s (at most 96 atoms, 1 face) to 4.8 min (at most 96 atoms, 12 faces) on 16 vCPUs, summing to 8.3 min.", "r²SCAN+U relaxation in a fixed cell, 8 runs (spin-polarised, cell with vacuum): from 31 s (36 atoms, 16 k-points, 4 steps) to 2.8 min (108 atoms, 8 k-points, 4 steps) on 16 vCPUs (Intel Xeon), summing to 11 min.", "r²SCAN+U single point, 13 runs (spin-polarised): from 25 s (54 atoms, 6 k-points, cell with vacuum) to 5.2 min (108 atoms, 15 k-points, cell with vacuum) on 16 vCPUs, summing to 17 min.", "r²SCAN+U single point, 4 runs (spin-polarised): from 17 s (18 atoms, 75 k-points) to 63 s (36 atoms, 9 k-points, cell with vacuum) on 4 vCPUs (Intel Xeon), summing to 2.4 min.", "r²SCAN+U single point with band energies, 4 runs (spin-polarised, cell with vacuum): from 76 s (54 atoms, 25 k-points, bands at 24 k-points) to 9.2 min (90 atoms, 15 k-points, bands at 22 k-points) on 16 vCPUs (Intel Xeon), summing to 20 min.", "r²SCAN+U single point with band energies, 2 runs (18 atoms, bands at 1 k-point, spin-polarised): 13 s (32 k-points) and 18 s (75 k-points) on 4 vCPUs (Intel Xeon).", "HSE06 single point with band energies (18 atoms, 32 k-points, bands at 1 k-point, spin-polarised): 53 s on 16 vCPUs (AMD EPYC).", "HSE06 single point, 4 runs (spin-polarised, cell with vacuum): from 2.2 min (36 atoms, 9 k-points) to 6.4 min (72 atoms, 6 k-points) on 16 vCPUs (Intel Xeon), summing to 17 min.", "Together these used 20 vCPU-hours.", "These runs were for 4 cuts of its faces together."]}}